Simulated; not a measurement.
{"formula": "BaGe(PO4)2", "space_group": "C2/m", "property": "point defect", "of": {"defect": "interstitial Ba"}, "method": {"name": "HSE06 supercell at one k-point, with the atoms held where r²SCAN left them after a search in PBEsol, and corrected for its size", "program": "VASP 6.6.1, with our DFT code for the band gap and the permittivities, and pydefect 0.10.1 for the correction", "known_error": "This sort of defect wasn't checked systematically, but donors' levels deeper than 0.1 eV were 0.3 eV from measured ones on average, and anion vacancies' 0.5 eV."}, "notes": ["Charges from +2 to −2 were calculated, in a supercell of 96 atoms whose images lie 10.6 Å apart. There, at one mean-value k-point, away from Γ, VASP relaxed eleven defect structures with PBEsol, and then, with r²SCAN, the best at each charge that the defect held. A relaxation stops, often at its first step in the second functional, once it is predicted to gain under 4 meV more in the first or 8 meV in the second, and that gain is counted. One that runs out of steps may have up to 50 meV left. The size correction (after Kumagai and Oba) uses a static permittivity of 7.1 to 10.5 by axis.", "Only its likeliest places were calculated, so a lower one may have been missed. Only the nearest neighbours are listed, so longer bonds may be left out.", "The remaining notes are on the crystal's structure and ground state.", "The gap in r²SCAN is typically 20 to 30% too narrow, by our tests."], "caution": "Some of these results are doubtful; see the notes after them.", "values": {"host_band_gap_eV": 6.54, "stable_charges": [2, 0], "further_charges_may_be_stable": true, "transition_levels": [{"charges": "+2/0", "above_valence_band_eV": 4.1, "below_conduction_band_eV": 2.44}]}, "structure": {"cell": {"a": 7.978, "b": 5.091, "c": 7.735, "beta": 95.07}, "sites": [["Ba", "2a", 0, 0, 0], ["Ge", "2c", 0, 0, 0.5], ["P", "4i", 0.3694, 0, 0.696], ["O", "4i", 0.2291, 0, 0.5493], ["O", "4i", 0.3174, 0, 0.8794], ["O", "8j", 0.0189, 0.253, 0.3244]], "relaxed_in": "r²SCAN", "starting_structure": "a measured one from the Crystallography Open Database"}, "ground_state": {"method": "r²SCAN", "program": "our DFT code", "energy_above_hull_meV_per_atom": 0, "magnetic_order": "none"}, "notes_on_the_results": {"notes": ["VASP then ran HSE06 on five of the defect's structures and on the perfect cell, with the atoms held. Those are the states that were stable in r²SCAN or might become so, and the hybrid hasn't tested any other charge. The valence-band top is the perfect cell's highest level, moved by r²SCAN's step from its k-point to the true top, and the gap of 6.5 eV is HSE06's by our DFT code.", "The study in r²SCAN has these doubts. A charge more negative than 0 would be unusual for this defect, and isn't counted. Whether a charge more negative than 0 is stable isn't known, since that turns on an energy that this method can't give. The hybrid ran only on its structures, so a level beside a charge of −2 isn't settled here either.", "As the Fermi level rises through the gap, the defect's charge seems to go from +2 to 0, then −2. (+2/0) lies 4.10 eV above the valence-band top and 2.44 eV below the conduction-band bottom. It takes more than one electron at once (negative U), and there the charge +1 lies 0.60 eV higher. (0/−2) isn't settled, and came out 4.42 eV above the valence-band top and 2.12 eV below the conduction-band bottom. It takes more than one electron at once (negative U), and there the charge −1 lies 0.49 eV higher.", "Counting from the valence-band top, the study from r²SCAN's energies, in the same gap, has (+2/0) at 4.11 eV; (0/−2) at 4.47 eV. Not all of that study's levels are settled.", "At a charge of +2, it has 8 O at 2.47 to 2.80 Å, and one Ba atom has moved 0.7 Å away from it. At a charge of 0, it has 9 O at 2.48 to 2.94 Å and 1 P at 2.97 Å, and 2 O atoms have moved 1.5 Å off their sites. At a charge of −2, it has 9 O at 2.56 to 3.05 Å and 1 P at 2.96 Å, and 4 O atoms have moved 1.0 to 1.2 Å off their sites.", "At a charge of −2 the defect has more electrons than its kind usually holds. The extra electrons may be trapped on the host's atoms beside it, and no run shows whether they would be lower if trapped far away.", "HSE06 often makes so wide a gap too narrow, by a few tenths of an eV or, in the widest, by over 2 eV, so levels may lie further from one edge or both than is given, and one just inside the true gap may be missed."]}, "run_times": {"this_property": ["Our DFT code, r²SCAN single point (12 atoms, 64 k-points): 8 s on 4 vCPUs (AMD EPYC).", "Our DFT code, HSE06 single point with band energies (12 atoms, 36 k-points, bands at 2 k-points): 40 s on 16 vCPUs (AMD EPYC).", "Our DFT code, r²SCAN single point with band energies (12 atoms, 147 k-points, bands at 4 k-points): 11 s on 4 vCPUs (AMD EPYC).", "Our DFT code, r²SCAN DFPT Γ-point phonons, permittivity and Born charges with their ground state (12 atoms, 64 k-points, further k-points of its own for the field's response): 19 s on 16 vCPUs (AMD EPYC).", "pydefect, finite-size charge corrections, 17 runs: 2 to 4 s each on 4 vCPUs, summing to 43 s.", "Its runs, timed or not, include those on the perfect crystal, and the semilocal search for the defect's structures."]}}